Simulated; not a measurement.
{"formula": "Ca3Pu2TaN6", "space_group": "C2/m", "property": "relaxed structure and formation energy", "method": {"name": "r²SCAN", "program": "dft", "known_error": "On compounds of Pa to Cm in our tests, with or without rVV10, it missed over 50 measured formation enthalpies by 0.07 to 0.08 eV per atom and 147 volumes by 2.2% on average."}, "notes": ["A learned potential took the relaxation's first steps, and DFT finished it. No distortion of lower symmetry was looked for, except any that an order of spins or orbitals brings, so the crystal may be unstable against one.", "The values with spin–orbit coupling rest on a further run, with no atom moved and the spins started along c. All the others leave it out. With Pa to Cm we haven't tested the coupling's effect on the formation energy against measurement, and it can differ much between functionals and between programs.", "The hull is built from a list of measured and predicted phases of these elements, in the same method. Most of those were relaxed by a learned potential and then loosely by DFT, which in a few left the potential's cell as it was.", "In our tests the cohesive energies of 22 transition metals missed by 0.4 eV per atom on average, and a compound carries its elements' errors in proportion.", "In our tests the cohesive energies of Th to Cm missed by up to 1 eV per atom.", "The density takes Pu's mass number as 244.", "The states at the Fermi level are averaged over about 0.1 eV.", "A label such as Ca1 counts that element's sites, in the structure's order.", "Our list of phases has no other structure of this formula, so none was compared.", "A partly filled 5f shell has several states in r²SCAN, and a calculation can end in one that is up to 0.1 eV per atom above the lowest, with another gap and another ranking of the magnetic orders. In our tests, r²SCAN's volumes for metals with moments on plutonium ran from 6% too small to 10% too large.", "The moments on plutonium are the spins alone, without the orbital moment, which opposes the spin and is usually as large or larger. The real moments on plutonium, and their order, may be quite different, and in many such metals they vanish.", "Plutonium has no stable isotope, so this crystal is radioactive.", "DFT can miss strong correlation in the 5f bands of plutonium, so the real states at the Fermi level may be quite different.", "r²SCAN can give a metal moments that are too large, or that the real one lacks, and can choose the wrong order."], "values": {"formation_energy_eV_per_atom": -1.469, "energy_above_hull_meV_per_atom": 19, "cohesive_energy_eV_per_atom": 5.59, "band_gap_eV": 0.0, "states_at_fermi_level_per_eV_per_atom": 0.34, "unenhanced_sommerfeld_coefficient_mJ_per_K2_per_mol_of_atoms": 0.79, "density_g_per_cm3": 8.58, "volume_Å3_per_atom": 14.09, "magnetic_order": "ferromagnetic", "kind_of_order_is_decided_in_this_method": true, "net_moment_μB_per_formula_unit": 8.99, "formation_energy_with_spin_orbit_eV_per_atom": -1.486, "band_gap_with_spin_orbit_eV": 0.0, "states_at_fermi_level_with_spin_orbit_per_eV_per_atom": 0.35, "dimensions_of_bonding": 3, "is_polar": false, "nearest_neighbours_Å": {"Ta–N": 2.16, "Pu–N": 2.37, "Ca–N": 2.44}, "neighbours": {"Ca1": "6 N (4 at 2.48 and 2 at 2.66 Å) [CaN₆ octahedron, angles 79 to 101°]", "Ca2": "6 N (2 at 2.44, 2 at 2.48 and 2 at 2.68 Å) [CaN₆ octahedron, angles 79 to 98°]", "Pu": "6 N (2 at 2.37, 2 at 2.38 and 2 at 2.39 Å), 3 Pu (1 at 3.39 and 2 at 3.42 Å), 3 Ta at 3.41 Å and 6 Ca (2 at 3.41 and 4 at 3.44 Å) [PuN₆ octahedron, angles 79 to 97°]", "Ta": "6 N (2 at 2.16 and 4 at 2.18 Å), 6 Ca (4 at 3.40 and 2 at 3.44 Å) and 6 Pu at 3.41 Å [TaN₆ octahedron]", "N1": "1 Ta at 2.16 Å, 2 Pu at 2.39 Å and 3 Ca (2 at 2.44 and 1 at 2.66 Å)", "N2": "1 Ta at 2.18 Å, 2 Pu at 2.37 and 2.38 Å and 3 Ca (2 at 2.48 and 1 at 2.68 Å)"}, "shortest_distances_of_other_pairs_Å": {"Ca–Ca": 3.32}, "lowest_mixture_of_other_formulas": [{"formula": "Ca2TaN3", "space_group": "Cmc2_1", "share_of_atoms": 0.5, "formation_energy_eV_per_atom": -1.48, "structure_is_by_analogy": true}, {"formula": "CaPu3N4", "space_group": "P2/c", "share_of_atoms": 0.333, "formation_energy_eV_per_atom": -1.52, "structure_is_by_analogy": true}, {"formula": "CaPuN2", "space_group": "R-3m", "share_of_atoms": 0.167, "formation_energy_eV_per_atom": -1.448, "structure_is_from": "Alexandria"}], "energy_above_that_mixture_meV_per_atom": 19}, "structure": {"cell": {"a": 5.912, "b": 10.2, "c": 5.93, "beta": 109.05}, "sites": [["Ca", "2a", 0, 0, 0], ["Ca", "4g", 0, 0.3373, 0], ["Pu", "4h", 0, 0.166, 0.5], ["Ta", "2d", 0, 0.5, 0.5], ["N", "4i", 0.2686, 0, 0.717], ["N", "8j", 0.2261, 0.346, 0.7146]], "relaxed_in": "r²SCAN", "before_relaxation": {"source": "a calculated one from the Alexandria database", "space_group": "C2/m", "cell": {"a": 5.891, "b": 10.208, "c": 5.945, "beta": 109.29}, "sites": [["Ca", "2a", 0, 0, 0], ["Ca", "4g", 0, 0.3364, 0], ["Pu", "4h", 0, 0.1668, 0.5], ["Ta", "2d", 0, 0.5, 0.5], ["N", "4i", 0.2584, 0, 0.7118], ["N", "8j", 0.2271, 0.3439, 0.713]]}}, "notes_on_the_results": {"notes": ["Through its 6 N, each Ca shares edges with 6 Ca, 4 Pu and 2 Ta, and corners with 4 Pu and 2 Ta. Through its 6 N, Pu shares edges with 6 Ca, 3 Pu and 3 Ta, and corners with 6 Ca. Through its 6 N, Ta shares edges with 6 Ca and 6 Pu, and corners with 6 Ca.", "The formation energy is relative to fcc Ca, distorted δ-Pu (not its usual form, antiferromagnetic in r²SCAN, unlike the real metal), bcc Ta and N₂ molecules."]}, "run_times": {"relaxation_and_ground_state": ["The learned potential PET-OMat, first guess at the structure, which DFT may not use (12 atoms): 8 s on 4 vCPUs (Intel Xeon).", "r²SCAN single point (12 atoms, 4×4×4 k-mesh, spin-polarised): 2.2 min on 4 vCPUs (AMD EPYC).", "r²SCAN single point, 18 runs (spin-polarised): from 37 s (24 atoms, 144 k-points, light settings) to 11 min (48 atoms, 160 k-points) on 16 vCPUs, summing to 52 min.", "r²SCAN relaxation, 6 runs (spin-polarised): from 3.5 min (12 atoms, 294 k-points, 8 steps) to 29 min (48 atoms, 60 k-points, 11 steps) on 16 vCPUs (Intel Xeon), summing to 74 min.", "r²SCAN relaxation (24 atoms, 147 k-points, spin-polarised, 16 steps): 47 min on 32 vCPUs (Intel Xeon).", "r²SCAN relaxation, with its SCF unconverged (24 atoms, 147 k-points, spin-polarised): 5.2 min on 16 vCPUs (Intel Xeon).", "r²SCAN single point with band energies, 3 runs (12 atoms, 640 k-points, spin-polarised): from 4.4 min (bands at 402 k-points) to 5.3 min (bands at 50 k-points) on 16 vCPUs (Intel Xeon), summing to 14 min.", "r²SCAN single point with density of states (12 atoms, 5×5×5 k-mesh, 10×10×10 k-mesh for the density of states, spin-polarised): 32 s on 16 vCPUs (Intel Xeon).", "r²SCAN+SOC single point with density of states (12 atoms, 5×5×5 k-mesh, 10×10×10 k-mesh for the density of states): 5.2 min on 16 vCPUs (Intel Xeon).", "Together these used 66 vCPU-hours."]}}